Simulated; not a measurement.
{"formula": "Cu6TiGeS8", "space_group": "F-43m", "property": "Bader charges", "method": {"name": "r²SCAN, with Bader's analysis of the density", "program": "our DFT code", "known_error": "In our tests on over 100 crystals, our DFT code's and VASP's mean charges of an element differed by 0.01 e in the median, and by about 0.3 e at most, in perchlorates, where our DFT code's match a calculation with all the electrons."}, "notes": ["Sites are numbered by element in the order of the structure's list, and are given only where an element's atoms differ by 0.05 e or more.", "A Bader charge is not an oxidation state: in a salt it's usually smaller, and in an alloy it also counts how the atoms share the space.", "Our own script averages the atoms' charges, and gives any maximum of the density on a bond between two like atoms of a non-metal or metalloid to those atoms.", "Electrons between the atoms, as in an electride, count as an atom's unless the density has a maximum there."], "caution": "The crystal's structure or ground state is in some doubt; see the notes after the results.", "values": {"mean_charges_e": {"Cu": 0.61, "Ti": 1.77, "Ge": 1.33, "S": -0.84}, "charges_of_unlike_sites_e": {"S1": -0.92, "S2": -0.77}, "mean_basin_volumes_Å3": {"Cu": 13.2, "Ti": 10.4, "Ge": 13.6, "S": 23.4}}, "structure": {"cell": {"a": 10.516}, "sites": [["Cu", "24f", 0.2496, 0, 0], ["Ti", "4c", 0.25, 0.25, 0.25], ["Ge", "4d", 0.75, 0.75, 0.75], ["S", "16e", 0.1245, 0.1245, 0.1245], ["S", "16e", 0.6255, 0.6255, 0.6255]], "relaxed_in": "r²SCAN", "starting_structure": "a calculated one, made by putting other elements into a structure from the Materials Project or the Crystallography Open Database and relaxing it with the learned potential PET-OMat"}, "ground_state": {"method": "r²SCAN", "program": "our DFT code", "energy_above_hull_meV_per_atom": 24, "magnetic_order": "none", "kind_of_order_is_decided_in_this_method": false}, "notes_on_the_results": {"notes": ["The remaining notes are on the crystal's structure and ground state.", "The magnetic order is undecided, since the lowest states are too close to rank with confidence.", "The ground state's Fermi level lies about 0.2 eV below a gap of about 0.8 eV, with 2 holes between them for every 16 atoms."]}, "run_times": {"this_property": ["Our DFT code, r²SCAN single point with Bader charges (16 atoms, 9×9×9 k-mesh): 20 s on 16 vCPUs (AMD EPYC)."]}}